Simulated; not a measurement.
{"formula": "Pt3AuO6", "space_group": "Cmmm", "property": "electric field gradients and quadrupole couplings", "method": {"name": "r²SCAN", "program": "dft", "known_error": "These runs use the DFT code's usual PAW data, as the ground state did."}, "notes": ["The gradients are for atoms at rest. Vzz is the tensor's principal value of largest size. A coupling is the size of eQVzz/h, for the isotope's tabulated quadrupole moment Q (Stone, IAEA, INDC(NDS)-0833, 2021). A site's number counts its element's sites in the structure's order.", "Spin–orbit coupling is left out, which can move the gradients at and beside Pt and Au. In our tests it moved some heavy elements' by next to nothing, and Bi's in Bi₂Se₃ by over half.", "The gradients are those of the magnetic state, whose order, uneven filling of the orbitals or slight distortion can give a site a gradient or an asymmetry that the structure's symmetry forbids. Where it makes a site's atoms differ, the largest is given. An NQR line leaves out the hyperfine field of that order, which would split it.", "The remaining notes are on the crystal's structure and ground state.", "Without a U, r²SCAN can turn an insulating oxide or halide with moments into a metal.", "r²SCAN can give a metal moments that are too large, or that the real one lacks, and can choose the wrong order."], "caution": "Some of these results are doubtful; see the notes after them.", "structure": {"cell": {"a": 7.306, "b": 10.348, "c": 3.124}, "sites": [["Pt", "2a", 0, 0, 0], ["Pt", "4f", 0.25, 0.25, 0.5], ["Au", "2b", 0.5, 0, 0], ["O", "4j", 0, 0.3384, 0.5], ["O", "8p", 0.1988, 0.1314, 0]], "relaxed_in": "r²SCAN", "starting_structure": "a calculated one from the Alexandria database"}, "values": {"sites": {"Pt1": {"Vzz_1e21_V_per_m2": null}, "Pt2": {"Vzz_1e21_V_per_m2": null}, "Au": {"Vzz_1e21_V_per_m2": 19.5, "asymmetry": 0.98, "isotope": "197Au", "quadrupole_coupling_size_MHz": 258, "highest_NQR_line_MHz": 148}, "O1": {"Vzz_1e21_V_per_m2": -10.1, "asymmetry": 0.46, "isotope": "17O", "quadrupole_coupling_size_MHz": 6.26, "highest_NQR_line_MHz": 1.81}, "O2": {"Vzz_1e21_V_per_m2": -12.7, "asymmetry": 0.01, "isotope": "17O", "quadrupole_coupling_size_MHz": 7.84, "highest_NQR_line_MHz": 2.35}}}, "ground_state": {"method": "r²SCAN", "program": "dft", "energy_above_hull_meV_per_atom": 102, "magnetic_order": "ferromagnetic"}, "notes_on_the_results": {"notes": ["In 10²¹ V/m², Vzz comes out as +12.8 (asymmetry 0.50) at Pt1 and +8.47 (asymmetry 0.54) at Pt2. That isn't given as a value, since it's what is left of large parts that cancel, on which our codes have disagreed.", "By Löwdin's projections in the DFT code, Au's d orbitals hold 9.43 electrons, and dxy + dx²−y² − (dxz + dyz)/2 − dz² is +0.19, with z along the axis of Vzz. These counts move charge from anions to cations, so they compare only between sites with like neighbours, and to about 0.03 electron. A positive imbalance makes Vzz more positive, but uneven p orbitals, which aren't counted, often outweigh it.", "The gradient at Au is less sure than the known error says. Those of linear gold(I) were 11 to 38% too small, and those of square-planar gold(III) up to 1.9 mm/s off, most of all where the measured one is near zero.", "At O1 and O2, a coarser mesh of k-points may change the gradient by up to a quarter, or by 0.04 × 10²¹ V/m² where it is small.", "Where the asymmetry is near 1, Vzz's sign and axis say little."]}, "run_times": {"this_property": ["r²SCAN single point with electric field gradients (10 atoms, 3,146 k-points, spin-polarised): 2.6 min on 16 vCPUs (Intel Xeon).", "r²SCAN single point with electric field gradients on a coarser k-mesh as a check (10 atoms, 1,440 k-points, spin-polarised): 4.2 min on 4 vCPUs (Intel Xeon).", "r²SCAN single point (10 atoms, 768 k-points, spin-polarised): 63 s on 16 vCPUs (Intel Xeon).", "Together these used 75 vCPU-minutes."]}}